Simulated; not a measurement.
{"formula": "La3CuO", "space_group": "Cmcm", "property": "magnetic ground state among collinear orders", "method": {"name": "r²SCAN", "program": "dft", "known_error": "On metals with no moment on V to Ni or in an f shell in our tests, it told rightly whether a magnet has a net moment or is an antiferromagnet in 4 of 7, gave moments to 7 of 18 that have no magnetic order, and made weak magnets' moments several times too large. Its competing phases and elements may have used any of our builds. Put on one zero, their energies agreed within 0.13 meV per atom in nine of ten, but about one magnetic run in fifty ended in another state."}, "notes": ["The moments are spins alone, and a site's is that within a sphere whose radius is about 0.4 of its atom's shortest bond.", "A label such as La1 counts that element's sites, in the structure's order."], "caution": "Some of these results are doubtful; see the notes after them.", "values": {"magnetic_order": "antiferromagnetic", "kind_of_order_is_decided_in_this_method": true, "net_moment_μB_per_formula_unit": 0.0, "site_moments_μB": {"La1": [0.01, -0.01], "La2": [0.08, -0.08, 0.07, -0.07], "Cu": [0.01, -0.01], "O": [0.01, -0.01, 0.0]}, "list_of_orders": [{"order": "the ground state's order (spins opposed in half of the La2–La2 pairs at 3.47 Å, half at 3.85 Å, none at 3.87 Å and half at 5.20 Å)", "energy_meV_per_magnetic_atom": -14.4}, {"order": "spins opposed in none of the La2–La2 pairs at 3.47 Å, half at 3.85 Å, all at 3.87 Å and all at 5.20 Å", "energy_meV_per_magnetic_atom": -6.1}, {"order": "spins opposed in half of the Cu–La1 pairs at 3.05 Å and none of the La1–La1 pairs at 5.24 Å", "energy_meV_per_magnetic_atom": -5.1}, {"order": "spins opposed in all of the La2–La2 pairs at 3.47 Å, all of the La1–La2 pairs at 3.65 Å, none of the La2–La2 pairs at 3.85 Å, none at 3.87 Å, all at 5.20 Å and all of the La1–La1 pairs at 5.24 Å", "energy_meV_per_magnetic_atom": -3.0}, {"order": "parallel spins", "energy_meV_per_magnetic_atom": 0}]}, "structure": {"cell": {"a": 3.845, "b": 12.719, "c": 9.983}, "sites": [["La", "4c", 0, 0.0662, 0.25], ["La", "8f", 0, 0.3716, 0.0607], ["Cu", "4c", 0, 0.7527, 0.25], ["O", "4a", 0, 0, 0]], "relaxed_in": "r²SCAN", "starting_structure": "a calculated one from the Alexandria database"}, "ground_state": {"method": "r²SCAN", "program": "dft", "energy_above_hull_meV_per_atom": null}, "notes_on_the_results": {"notes": ["By their coarse meshes of k-points, the list's energies can be several meV off.", "Spins are opposed in half of the La2–La2 pairs at 3.48 Å and in none at 3.78 Å. The pairs that O bridges at over 140° are La–O–La at 5.19 Å (180°), half opposed. Each spin is spread over several atoms or lies between them. The spin density's absolute value adds up to 1.34 μB per formula unit, and the moments within atomic spheres, without their signs, to 0.17. The state that counts as parallel spins has a net moment of 0.61 μB per formula unit, though part of that state's own spin density is opposed, so that its absolute value adds up to 0.98. DFT often gives a metal weak moments that the real one lacks, so this one's may not be real.", "This is the lowest state found from 18 collinear starts. The list's distances and energies, per magnetic atom, are from rougher runs with fewer k-points, on the structure relaxed from parallel spins. With the two compared states relaxed and with the full k-points, this state lies 17.1 meV per magnetic atom below parallel spins. Most of the moment lies outside the spheres of the atoms that count as magnetic, so these energies aren't couplings between those atoms' spins. The list leaves out the starts that lost their opposed spins, or that were compared only on other k-points, and some higher states. The atoms that count as magnetic here are 2/3 of the La.", "In its magnetic order, a distortion strains the crystal by up to 0.7% and shifts atoms by up to 0.04 Å, which is averaged out in the structure that is given."]}}